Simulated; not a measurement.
{"material": "amorphous Si₇₆Y₂₄ oxide", "family": "silicate glasses and oxynitrides", "design": {"base": "Si", "second": "Y", "second_percent": 24, "third": null, "third_percent": 0, "fourth": null, "fourth_percent": 0, "nitrogen": 0}, "nominal_atomic_percent": {"O": 65.28, "Si": 26.39, "Y": 8.33}, "method": "One cell of this glass, which learned potentials quenched from the melt and DFT then relaxed. One cell's values scatter about the glass's. Springs kept the hot anions from pairing. So fast a quench leaves more disorder than a real glass has, and the composition may really crystallise or unmix. VASP then calculated the cells in r²SCAN+rVV10 at one k-point, without spin. A cell counts as relaxed if no force is over 0.15 eV/Å. A learned potential proposes how the ions follow a strain or a field, and directions in which it slides are pinned. That can leave one cell's modulus a fifth too high. The moduli are Voigt's averages, an upper bound. Neighbours are counted within 1.32 times the cation's usual distance to its three nearest anions, and their means are over the cations. The mean bond length averages each kind of bond's median. The formation energy is from the elements' crystals and molecules, whose runs had their own cutoff and k-meshes, with no correction. The electrons' responses are plain r²SCAN's. The spectrum is of independent electrons on a finer mesh, with the empty bands raised by HSE06's shift. Tauc's line is fitted where α is 30,000 to 200,000 per cm, and no gap is given where it ends well below the cells' lowest transitions. The index is at 633 nm, from ε∞ in a finite field, with that spectrum's dispersion.", "check_against_measurements": {"summary": "Against measurements on dense films and bulk glasses of oxides and oxynitrides, this method's mean error, and its root-mean-square error in a change, were: density 1% low and 5% (45 cases); Young's modulus 18% low and 21% (29 cases); index 1% high and 3% (34 cases); dielectric constant κ 3% low and 37% (76 cases); Tauc gap 13% low and 23% (31 cases, and 1 with no value). Over amorphous materials of all sorts, they were 1% high and 2% for 50 bond lengths, and 1% high and 13% for 53 coordination numbers. No formation energy or thermal conductivity was compared.", "properties": {"density": {"bar": "met", "least_change_taken_as_resolved": "12%"}, "Young's modulus": {"bar": "missed, with an error in a change of 21% (23% among films), against a bar of 11% and 64% for predicting no change", "least_change_taken_as_resolved": "26%"}, "refractive index": {"bar": "missed, with an error in a change of 4.1% among films, against a bar of 3.5% and 19% for predicting no change", "least_change_taken_as_resolved": "7%"}, "dielectric constant κ": {"bar": "missed, with an error in a change of 37% (45% among films), against a bar of 15% and 90% for predicting no change", "least_change_taken_as_resolved": "57%"}, "Tauc gap": {"bar": "missed, with an error in a change of 23%, against a bar of 9% and 39% for predicting no change", "least_change_taken_as_resolved": "26%"}, "mean bond length": {"bar": "missed, with an error in a change of 2.7% among films, against a bar of 2% and 22% for predicting no change", "least_change_taken_as_resolved": "4%"}, "mean coordination number": {"bar": "missed, with an error in a change of 13% (15% among films), against a bar of 10% and 69% for predicting no change", "least_change_taken_as_resolved": "17%"}}}, "atoms_in_the_cell": {"O": 64, "Si": 26, "Y": 8}, "density_g_per_cm3": 3.011, "youngs_modulus_gpa": 83.15, "mean_coordination": 4.441, "mean_bond_length_angstrom": 1.833, "formation_energy_ev_per_atom": -3.147, "static_dielectric_constant": 6.842, "refractive_index": 1.605, "tauc_gap_ev": 6.414, "bulk_modulus_gpa": 51.168, "shear_modulus_gpa": 33.824, "electronic_dielectric_constant": 2.538, "hse06_gap_between_levels_at_gamma_ev": 5.876, "failures": [], "structure_from_the_learned_potential": {"cubic_cell_side_angstrom": 11.187, "positions_angstrom": {"O": [[5.449, 10.852, 2.343], [0.295, 3.876, 3.357], [8.901, 7.845, 0.25], [10.983, 5.567, 5.275], [0.261, 3.741, 0.806], [9.815, 11.124, 1.302], [10.479, 9.89, 3.595], [10.963, 9.517, 10.283], [2.546, 3.368, 2.175], [1.2, 9.614, 8.209], [6.319, 8.963, 4.084], [4.681, 2.015, 1.402], [2.133, 6.557, 4.435], [4.782, 7.186, 0.337], [4.63, 4.72, 1.457], [5.029, 9.708, 10.632], [9.03, 7.066, 8.917], [8.506, 5.828, 2.202], [6.557, 8.729, 1.388], [6.806, 8.123, 9.917], [3.469, 0.234, 9.409], [8.692, 4.519, 8.697], [1.923, 2.242, 4.944], [8.302, 3.241, 1.892], [10.201, 10.554, 6.172], [4.894, 4.823, 9.928], [4.085, 2.987, 8.188], [0.987, 1.167, 7.24], [8.807, 8.555, 5.137], [8.981, 4.222, 4.297], [4.298, 6.893, 2.94], [3.215, 0.66, 3.276], [3.124, 3.274, 10.848], [7.387, 10.647, 6.0], [1.514, 6.464, 6.977], [0.609, 1.526, 1.982], [5.855, 1.011, 7.765], [7.332, 5.749, 11.008], [6.683, 3.319, 8.469], [0.997, 7.225, 9.712], [1.499, 3.816, 6.953], [4.506, 9.312, 7.582], [5.065, 6.632, 7.769], [2.486, 6.222, 1.136], [11.159, 1.044, 10.323], [11.123, 5.11, 8.676], [2.411, 4.899, 9.058], [3.837, 0.76, 5.858], [6.567, 4.341, 3.693], [7.969, 10.362, 2.903], [8.559, 9.742, 9.127], [2.306, 9.342, 10.619], [5.873, 3.258, 6.112], [3.235, 11.084, 0.868], [9.914, 5.587, 10.919], [0.235, 8.198, 5.406], [6.602, 8.324, 6.59], [9.41, 1.15, 3.664], [10.694, 2.874, 5.678], [4.413, 5.187, 4.959], [8.933, 1.858, 7.765], [4.182, 7.748, 5.475], [4.444, 2.721, 4.094], [8.411, 2.319, 10.264]], "Si": [[7.318, 9.148, 5.359], [9.464, 10.965, 2.85], [3.553, 10.393, 10.593], [8.517, 8.327, 9.913], [0.964, 3.074, 2.114], [8.588, 6.237, 0.627], [3.375, 1.596, 4.598], [6.545, 9.719, 2.662], [1.011, 2.435, 6.265], [3.805, 3.36, 1.169], [4.191, 0.596, 2.009], [3.706, 3.937, 9.461], [4.983, 7.919, 6.872], [8.044, 4.376, 2.946], [8.245, 2.881, 8.817], [1.067, 8.793, 9.617], [4.039, 6.249, 1.459], [0.91, 6.729, 5.478], [5.363, 3.902, 4.685], [3.765, 6.579, 4.437], [5.787, 8.378, 0.024], [10.267, 9.309, 5.121], [10.55, 4.152, 4.61], [5.541, 2.551, 7.565], [1.347, 5.126, 7.844], [9.72, 5.622, 9.281]], "Y": [[0.706, 10.964, 0.623], [9.74, 2.161, 0.708], [8.911, 1.12, 5.696], [1.143, 5.468, 10.965], [6.517, 5.662, 9.037], [10.582, 11.107, 8.626], [6.496, 10.255, 8.103], [2.855, 10.92, 7.446]]}}, "structure_relaxed_by_dft": {"cubic_cell_side_angstrom": 11.079, "positions_angstrom": {"O": [[5.527, 10.561, 2.253], [0.409, 4.043, 3.382], [8.785, 7.88, 0.22], [10.811, 5.632, 5.356], [0.286, 3.678, 0.85], [9.661, 0.05, 1.448], [10.314, 9.878, 3.725], [10.705, 9.215, 10.203], [2.599, 3.173, 2.155], [1.115, 9.64, 8.179], [6.248, 8.655, 4.049], [4.841, 1.96, 1.461], [1.979, 6.553, 4.306], [4.379, 7.061, 0.167], [4.589, 4.675, 1.45], [4.908, 9.619, 10.63], [9.364, 7.323, 8.769], [8.407, 5.834, 2.054], [6.276, 8.243, 1.321], [6.362, 7.987, 9.566], [3.613, 0.197, 9.212], [8.673, 4.796, 8.312], [1.933, 2.125, 4.81], [8.19, 3.204, 1.925], [9.842, 10.471, 6.293], [4.997, 4.712, 9.816], [4.197, 2.832, 8.115], [1.019, 1.218, 7.148], [8.7, 8.321, 5.188], [8.917, 4.348, 4.197], [4.168, 6.897, 2.844], [3.396, 0.542, 3.327], [3.24, 3.107, 10.735], [7.048, 10.076, 6.217], [1.635, 6.464, 6.904], [0.516, 1.563, 2.201], [6.24, 1.052, 7.508], [7.266, 5.774, 10.717], [6.754, 3.397, 8.332], [1.194, 7.182, 9.625], [1.639, 3.817, 6.753], [4.441, 9.145, 7.487], [4.545, 6.399, 7.697], [2.295, 5.975, 1.262], [0.068, 0.917, 10.362], [0.066, 5.09, 8.533], [2.48, 4.734, 8.968], [3.937, 0.875, 5.901], [6.487, 4.487, 3.618], [8.009, 9.622, 2.544], [8.457, 9.836, 9.174], [2.136, 9.46, 10.587], [5.908, 3.315, 6.002], [3.228, 0.04, 0.879], [9.85, 5.634, 10.697], [0.244, 8.252, 5.517], [6.404, 7.635, 6.479], [8.527, 0.773, 3.856], [10.627, 2.923, 5.569], [4.286, 5.196, 4.871], [9.01, 2.005, 7.615], [3.959, 7.748, 5.38], [4.459, 2.742, 4.037], [8.714, 2.75, 10.05]], "Si": [[7.131, 8.664, 5.424], [9.128, 10.71, 2.909], [3.493, 10.387, 10.514], [9.193, 8.577, 9.885], [0.994, 3.096, 2.201], [8.481, 6.268, 0.487], [3.447, 1.591, 4.57], [6.472, 9.262, 2.554], [1.023, 2.455, 6.111], [3.877, 3.251, 1.174], [4.329, 0.524, 2.02], [3.812, 3.822, 9.366], [4.737, 7.68, 6.806], [7.957, 4.439, 2.874], [8.354, 3.142, 8.582], [1.076, 8.735, 9.519], [3.867, 6.151, 1.42], [0.883, 6.762, 5.478], [5.322, 3.977, 4.607], [3.609, 6.572, 4.327], [5.552, 8.12, 10.959], [10.061, 9.252, 5.229], [10.456, 4.238, 4.596], [5.66, 2.55, 7.447], [1.498, 5.083, 7.715], [9.754, 5.762, 9.043]], "Y": [[0.689, 10.899, 0.917], [9.644, 2.204, 0.747], [8.121, 0.889, 5.904], [1.127, 5.322, 10.798], [6.387, 5.813, 8.758], [10.486, 0.239, 8.447], [6.29, 10.023, 8.376], [2.84, 10.782, 7.294]]}}, "run_times": ["melt and quench on the learned potential PET-MAD-S 1.6 (with VASP's single points, to correct its pressure), 6 runs (98 atoms): 5,179 to 6,313 s each on 4 vCPUs (AMD EPYC).", "r²SCAN+rVV10 relaxation in VASP, 6 runs (98 atoms): 422 to 1,235 s each on 16 vCPUs (AMD EPYC, Intel Xeon).", "r²SCAN response to a field in VASP, 4 runs (98 atoms): 1,489 to 3,008 s each on 16 vCPUs (AMD EPYC).", "r²SCAN+rVV10 force constants in VASP, 4 runs (98 atoms): 457 to 788 s each on 16 vCPUs (AMD EPYC, Intel Xeon).", "r²SCAN+rVV10 elastic constants in VASP, 6 runs (98 atoms): 714 to 1,422 s each on 16 vCPUs (AMD EPYC, Intel Xeon).", "HSE06 levels in VASP, 4 runs (98 atoms): 164 to 326 s each on 16 vCPUs (AMD EPYC).", "r²SCAN optical spectrum in VASP, 4 runs (98 atoms): 398 to 741 s each on 16 vCPUs (AMD EPYC, Intel Xeon).", "r²SCAN response to a field in VASP (again, by damped steps, as the Born charges had missed their sum rule) (98 atoms): 3,013 s on 16 vCPUs (AMD EPYC)."]}